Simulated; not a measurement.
{"formula": "Ba2FePtO6", "space_group": "R-3m", "property": "magnetic ordering temperature, exchange couplings and magnons", "method": {"name": "r²SCAN linear response, with a classical Monte Carlo", "program": "The DFT code and UppASD 6.0.2"}, "notes": ["These values belong to the calculated collinear order, which may well not be the real one, and another order would have others.", "The spins are turned slightly, with all the electrons free to relax, and the energy is mapped on E = −Σ J e·e over pairs of unit vectors, so a positive J favours parallel spins.", "The response leaves out the U with which the crystal was relaxed.", "The model leaves out anisotropy, which can hold a collinear order against a small gain.", "The Curie–Weiss temperature is much rougher than an ordering temperature, and can have the wrong sign where couplings compete.", "A coupling's neighbours are the number of such pairs that an atom of its first site has, on average.", "An element's sites are numbered as they come in the structure.", "The values leave out spin–orbit coupling.", "The remaining notes are on the crystal's structure and ground state.", "The magnetic orders were compared without spin–orbit coupling, which is strong on Pt, and can change which is lowest.", "r²SCAN+U can choose the wrong magnetic order, or give one to a crystal that really has none."], "caution": "Some of these results are doubtful; see the notes after them.", "values": {"curie_temperature_K": null, "mean_field_temperature_K": null, "curie_weiss_temperature_K": 269, "model_keeps_the_order": false, "magnon_bandwidth_meV": null, "mean_spins_with_what_they_induce_μB": {"Fe": 4.37}, "chief_couplings": [{"pair": "Fe–Fe", "distance_Å": 5.32, "neighbours": 3, "spins": "opposed", "J_meV": 2.6}, {"pair": "Fe–Fe", "distance_Å": 5.38, "neighbours": 1, "spins": "opposed", "J_meV": 36.6}, {"pair": "Fe–Fe", "distance_Å": 5.77, "neighbours": 6, "spins": "parallel", "J_meV": 5.6}, {"pair": "Fe–Fe", "distance_Å": 7.85, "neighbours": 3, "spins": "opposed", "J_meV": -4.0}, {"pair": "Fe–Fe", "distance_Å": 9.99, "neighbours": 6, "spins": "parallel", "J_meV": 0.7}, {"pair": "Fe–Fe", "distance_Å": 10.1, "neighbours": 3, "spins": "parallel", "J_meV": -1.8}, {"pair": "Fe–Fe", "distance_Å": 10.1, "neighbours": 3, "spins": "parallel", "J_meV": -1.3}]}, "structure": {"cell": {"a": 5.767, "c": 28.607}, "sites": [["Ba", "6c", 0, 0, 0.1279], ["Ba", "6c", 0, 0, 0.2856], ["Fe", "6c", 0, 0, 0.4059], ["Pt", "3a", 0, 0, 0], ["Pt", "3b", 0, 0, 0.5], ["O", "18h", 0.154, 0.846, 0.4567], ["O", "18h", 0.1635, 0.8365, 0.0402]], "relaxed_in": "r²SCAN+U (U = 2.5 eV on Fe)", "starting_structure": "a calculated one from the Alexandria database"}, "ground_state": {"method": "r²SCAN+U", "program": "dft", "energy_above_hull_meV_per_atom": 10, "magnetic_order": "ferrimagnetic", "kind_of_order_is_decided_in_this_method": false}, "notes_on_the_results": {"notes": ["An oxide or a halide without a gap is often a false metal, whose couplings can be far from the real crystal's.", "In this calculation it is a metal. The moments on Pt1 (0.28 μB), Pt2 (0.42 μB), O1 (0.21 μB) and O2 (0.21 μB) count as induced, and not as spins. Induced moments are by Hirshfeld's partitioning.", "All of one atom's couplings add up to: Fe −4.90 meV. In such a sum each counts as positive where it favours this order. The model fades them out between 12 and 24 Å, and each sum is of the faded ones, though the chief couplings are given whole. Couplings that aren't listed change these sums markedly. In the model, parallel spins lie 39 meV per spin below this order, with the structure held.", "Cooled in UppASD, the model ends in another collinear order, 43 meV per spin below this order. In that state the Fe–Fe pairs at 5.38 Å that are opposed in this order have a mean cosine of +1.00, and the Fe–Fe pairs at 10.10 Å that are parallel in this order have a mean cosine of −1.00.", "In a classical Monte Carlo (UppASD) the cooled state orders at 207 K, against 317 K in mean field. Since that state isn't the collinear order that was calculated, neither of its temperatures is given as a value. Couplings from small turns may not hold so far from the calculated order, so they suggest only that turning some spins would lower it. In a ferrimagnet the Curie–Weiss temperature describes only the susceptibility far above the transition, and says little about the transition itself.", "The response is on a k-mesh of 392 points, with a smearing of 0.1 eV.", "A metal's distant couplings converge slowly. In our test on 142 metals of up to 16 atoms, by the force theorem, a k-mesh 1.5 times as fine, with the couplings faded out by 36 Å, changed the mean-field temperature by a median 1%. It changed those stiffnesses and magnon speeds that we would give as values by a median 3%, and one in ten by over 14%, and it reversed the order's stability against small turns in 9 of the metals.", "The remaining notes are on the crystal's structure and ground state.", "The magnetic order is undecided, since the lowest states are too close to rank with confidence.", "In its magnetic order, a distortion shifts atoms by up to 0.03 Å, which is averaged out in the structure that is given.", "The crystal comes out as a metal with its U, which suits insulators: a U favours moments, and an order of charges or orbitals that would open a gap can be missed.", "Spin–orbit coupling takes the ground state's density of states at the Fermi level from 0.33 to 0.49 per eV per atom."]}, "run_times": {"this_property": ["r²SCAN single point (20 atoms, 64 k-points, spin-polarised, light settings): 38 s on 4 vCPUs (AMD EPYC).", "r²SCAN single point with exchange couplings (20 atoms, 392 k-points, spin-polarised): 10 min on 16 vCPUs (Intel Xeon).", "UppASD, classical Heisenberg Monte Carlo temperature scan with the model's ground state (2 spins and 437 couplings per cell, supercells of some thousands of spins): 4.8 min on 2 vCPUs (AMD EPYC).", "Together these used 2.9 vCPU-hours."]}}